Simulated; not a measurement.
{"formula": "KGdS2", "space_group": "R-3m", "property": "magnetocrystalline anisotropy and orbital moments", "method": {"name": "r²SCAN with spin–orbit coupling, in the projected form, by second variation, and then self-consistently", "program": "dft", "known_error": "On insulators of Gd and Eu in our tests, the results that passed our checks missed the measured anisotropy by up to 0.4 meV for each such atom. r²SCAN has no unique form for spins that can tilt. On 60 random magnets with small cells, in the DFT code but with older PAW data and coarser k-meshes, the spin–orbit part in its multicollinear form, which we trust less, differed from the projected form's by a median of 21%, and had the other sign for 6."}, "notes": ["These values belong to the calculated collinear order, which may well not be the real one, and another order would have others.", "A half-filled f shell has next to no orbital moment, so its own anisotropy is small. In our tests on gadolinium and on compounds of it and of europium, the results that passed our checks missed the measured anisotropy by up to 0.4 meV for each such atom in insulators, in r²SCAN, and by up to 1.8 in metals, in PBEsol.", "The anisotropy is for 0 K, and includes the dipolar energy. We haven't tested the orbital moments against measurements.", "The remaining notes are on the crystal's structure and ground state.", "The gap in r²SCAN+rVV10 is typically 20 to 30% too narrow, by our tests.", "r²SCAN+rVV10 can choose the wrong magnetic order, or give one to a crystal that really has none."], "values": {"anisotropy_constant_MJ_per_m3": 0.027, "anisotropy_energy_meV_per_magnetic_atom": 0.018, "easy_axis": "[0.05 0.10 1]", "hard_axis": "[0.50 1 0]", "direction_is_clear_of_the_known_error": false, "orbital_moments_μB": {"spins along [0.05 0.10 1]": {"Gd": 0.018}, "spins along a": {"Gd": 0.017}}}, "structure": {"cell": {"a": 4.07, "c": 21.799}, "sites": [["K", "3a", 0, 0, 0], ["Gd", "3b", 0, 0, 0.5], ["S", "6c", 0, 0, 0.2353]], "relaxed_in": "r²SCAN+rVV10", "starting_structure": "a measured one from the Crystallography Open Database"}, "ground_state": {"method": "r²SCAN+rVV10", "program": "dft", "energy_above_hull_meV_per_atom": 0, "magnetic_order": "antiferromagnetic"}, "notes_on_the_results": {"notes": ["In the calculated order, spins are opposed in 2/3 of the Gd–Gd pairs at 4.07 Å. The real crystal's pattern can be another.", "Spin–orbit coupling is added to the collinear state by second variation, and then self-consistently. In r²SCAN the spin moments within atomic spheres are Gd ±6.97 μB. Without spin–orbit coupling, and on a rough k-mesh, the gap is about 2.7 eV. With the coupling, the narrowest in the self-consistent runs is 2.64 eV.", "The easiest direction comes out as [0.05 0.10 1]. Spins along a cost 0.0178 meV per magnetic atom more, and along [0.50 1 0], the hardest, 0.2372. The barrier between the first two is K = 0.0273 MJ/m³. K is less than semilocal functionals can miss by for half-filled f shells, so which direction is easier isn't settled. The order has less symmetry than the crystal, and this is for the domain whose spins are reversed by the shortest step along [110] and kept by that along a.", "In meV per magnetic atom, the energy along a less that along [0.05 0.10 1] is made of +0.067 from spin–orbit coupling in second variation, −0.004 from making it self-consistent and −0.046 from the dipolar fields between the atoms (without a sample's shape). Half the change in each element's spin–orbit energy is K +0.000, Gd +0.047, S +0.011. That splits what two elements cause together equally between them, and would add up to the first part if second order were exact.", "Orbital moments are means over a site's atoms, projected on orthogonalised (Löwdin) atomic orbitals, in second variation, and positive where parallel to the atom's spin.", "The dipolar part is summed over the spin density of the run without spin–orbit coupling. It leaves out each atom's field on itself, taking an atom to be all the points that lie nearest to it. With touching spheres as the atoms, it would be −0.045 meV per magnetic atom, in place of −0.046.", "In its projected form, r²SCAN sees the spin density only along the direction that is being tested, so a tilt of the spins away from that direction has no exchange field.", "The finest k-mesh has 400 points, with a smearing of 0.05 eV. The directions are compared by their free energies at that smearing. The PAW data and the cutoff, of 429 eV, are the defaults of the DFT code.", "The remaining notes are on the crystal's structure and ground state.", "An estimate puts this formula's other structure higher. It rests on a stored DFT result in the DFT code's r²SCAN, shifted by a fit to the scale of the DFT code's r²SCAN+rVV10. Only the shift depends on a structure that a learned potential relaxed."]}, "run_times": {"this_property": ["r²SCAN single point (8 atoms, 50 k-points, spin-polarised): 11 s on 8 vCPUs (Intel Xeon).", "NumPy and SciPy, dipolar sum over the spin density: 3 s on 8 vCPUs (Intel Xeon).", "r²SCAN single point with force-theorem magnetic anisotropy, continued from the converged state, 2 runs (8 atoms, 50 k-points, spin-polarised): 27 s and 71 s (400-point k-mesh for the non-self-consistent bands) on 8 vCPUs (Intel Xeon).", "r²SCAN+SOC single point, 4 runs (8 atoms, 400 k-points, non-collinear): 97 s to 1.9 min each on 8 vCPUs (Intel Xeon), summing to 7.0 min.", "Together these used 71 vCPU-minutes."]}}